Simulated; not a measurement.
{"formula": "RuSb2O6", "space_group": "P4_2/mnm", "property": "electric field gradients and quadrupole couplings", "method": {"name": "r²SCAN", "program": "dft", "known_error": "In our tests on 74 crystals, none a known magnet or with a U, 83 quadrupole couplings lay typically 10% from the measured ones, but small ones can be far off, and in four salts with nearly degenerate d orbitals Fe's Mössbauer splittings were mostly 1.6 to 3 times too large."}, "notes": ["The gradients are for atoms at rest. Vzz is the tensor's principal value of largest size. A coupling is the size of eQVzz/h, for the isotope's tabulated quadrupole moment Q (Stone, IAEA, INDC(NDS)-0833, 2021). A site's number counts its element's sites in the structure's order.", "Spin–orbit coupling is left out, which can move the gradients at and beside Sb. In our tests it moved some heavy elements' by next to nothing, and Bi's in Bi₂Se₃ by over half.", "The gradients are those of the magnetic state, whose order, uneven filling of the orbitals or slight distortion can give a site a gradient or an asymmetry that the structure's symmetry forbids. Where it makes a site's atoms differ, the largest is given. An NQR line leaves out the hyperfine field of that order, which would split it.", "The remaining notes are on the crystal's structure and ground state.", "Without a U, r²SCAN can turn an insulating oxide or halide with moments into a metal.", "r²SCAN can give a metal moments that are too large, or that the real one lacks, and can choose the wrong order."], "caution": "Some of these results are doubtful; see the notes after them.", "values": {"sites": {"Ru": {"Vzz_1e21_V_per_m2": -5.12, "asymmetry": 0.17, "isotope": "101Ru", "quadrupole_coupling_size_MHz": 56.9, "highest_NQR_line_MHz": 17.0}, "Sb": {"Vzz_1e21_V_per_m2": -3.99, "asymmetry": 0.89, "Vzz_axis": "along c", "isotope": "121Sb", "quadrupole_coupling_size_MHz": 52.4, "highest_NQR_line_MHz": 14.1}, "O1": {"Vzz_1e21_V_per_m2": -12.6, "asymmetry": 0.45, "isotope": "17O", "quadrupole_coupling_size_MHz": 7.78, "highest_NQR_line_MHz": 2.25}, "O2": {"Vzz_1e21_V_per_m2": -12.7, "asymmetry": 0.63, "isotope": "17O", "quadrupole_coupling_size_MHz": 7.86, "highest_NQR_line_MHz": 2.21}}}, "structure": {"cell": {"a": 4.7, "c": 9.493}, "sites": [["Ru", "2a", 0, 0, 0], ["Sb", "4e", 0, 0, 0.3335], ["O", "4f", 0.3099, 0.3099, 0], ["O", "8j", 0.3045, 0.3045, 0.3291]], "relaxed_in": "r²SCAN", "starting_structure": "a guess, made by putting other elements into another crystal's structure, and relaxing or resizing it with learned potentials"}, "ground_state": {"method": "r²SCAN", "program": "dft", "energy_above_hull_meV_per_atom": 92, "magnetic_order": "ferromagnetic", "kind_of_order_is_decided_in_this_method": false}, "notes_on_the_results": {"notes": ["By Löwdin's projections, Sb's p orbital along the axis of Vzz holds 0.57 electrons, and the two across it 0.58 each on average. These counts move charge from anions to cations, so they compare only between sites with like neighbours, and to about 0.03 electron. In our tests an imbalance of under 0.2 electron followed the gradient poorly.", "At Ru, O1 and O2, a coarser mesh of k-points may change the gradient by up to a quarter, or by 0.04 × 10²¹ V/m² where it is small.", "Where the asymmetry is near 1, Vzz's sign and axis say little.", "The remaining notes are on the crystal's structure and ground state.", "The magnetic order is undecided, since a rougher run with opposed spins, which are slight within the atomic spheres, ended near or below parallel spins and wasn't followed up."]}, "run_times": {"this_property": ["r²SCAN single point with electric field gradients, 2 runs (18 atoms, spin-polarised): 31 s (432 k-points) and 37 s (968 k-points) on 16 vCPUs (AMD EPYC).", "r²SCAN single point (18 atoms, 432 k-points, spin-polarised): 32 s on 16 vCPUs (AMD EPYC).", "Together these used 27 vCPU-minutes."]}}